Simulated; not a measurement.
{"formula": "Ag4TiS4", "space_group": "I-42m", "property": "dielectric response", "method": {"name": "r²SCAN perturbation theory, at 0 K", "program": "dft", "known_error": "In our tests against measurements, in r²SCAN, electronic permittivities over 5, in transition metals' compounds, were typically 16% too high (12 crystals)."}, "notes": ["In our tests on crystals that have gaps under 1.5 eV and no Pb or Bi, the electronic permittivity was up to 40% off.", "The indices and the reflectance, at normal incidence, hold well below the gap and above the vibrations, and the polarisability is by Clausius and Mossotti's relation. A single permittivity is a mean over directions, and the single index and the reflectance follow from the mean electronic permittivity. The principal indices are listed lowest first, and the birefringence is their spread.", "Tensors have x along a and y in the plane of a and b, and a Born tensor is that of the atom at its site's listed position, with a row for each direction of the field. An element's sites are numbered in the structure's order.", "The listed frequencies are harmonic, at Γ and transverse, with each degenerate set given once, and a negative one is imaginary. Stability away from Γ wasn't calculated.", "The remaining notes are on the crystal's structure and ground state.", "r²SCAN puts Cu's and Ag's filled d levels too high, so such a compound's gap is typically 0.6 to 1.1 eV too narrow, and can close."], "values": {"static_permittivity": null, "electronic_permittivity": 7.08, "ionic_permittivity": null, "refractive_index": 2.66, "principal_refractive_indices": [2.588, 2.696, 2.696], "birefringence": 0.108, "reflectance_below_the_gap": 0.206, "electronic_polarisability_Å3_per_formula_unit": 31.3, "static_permittivity_tensor": null, "electronic_permittivity_tensor": [[7.27, 0, 0], [0, 7.27, 0], [0, 0, 6.7]], "born_charges_e": [{"site": "Ag1", "mean": 0.6, "tensor": [[0.68, 0, 0], [0, 0.44, 0], [0, 0, 0.67]]}, {"site": "Ag2", "mean": 1.05, "tensor": [[1.0, -0.13, 0], [-0.13, 1.0, 0], [0, 0, 1.14]]}, {"site": "Ti", "mean": 2.82, "tensor": [[2.92, 0, 0], [0, 2.92, 0], [0, 0, 2.62]]}, {"site": "S", "mean": -1.53, "tensor": [[-1.51, -0.64, -0.77], [-0.64, -1.51, -0.77], [-0.62, -0.62, -1.56]]}], "infrared_active_frequencies_cm-1": [-21, 75, 79, 91, 115, 166, 202, 246, 252, 389, 394], "permittivity_that_each_adds": null, "other_optical_frequencies_cm-1": [33, 41, 214, 245, 252, 376], "highest_polar_longitudinal_frequency_cm-1": 417}, "structure": {"cell": {"a": 6.045, "c": 10.713}, "sites": [["Ag", "4c", 0, 0.5, 0], ["Ag", "4e", 0, 0, 0.2984], ["Ti", "2a", 0, 0, 0], ["S", "8i", 0.2179, 0.2179, 0.1268]], "relaxed_in": "r²SCAN", "starting_structure": "a calculated one, made by putting other elements into a structure from the Materials Project or the Crystallography Open Database and relaxing it with the learned potential PET-OMat"}, "ground_state": {"method": "r²SCAN", "program": "dft", "energy_above_hull_meV_per_atom": 7, "magnetic_order": "none"}, "notes_on_the_results": {"notes": ["The static permittivity is too unsure to count as a result. A vibration at Γ is imaginary, at 21i cm⁻¹, so in r²SCAN the crystal would distort, unless zero-point motion or heat holds it. The ions' response holds only at a minimum. Moving the atoms along the vibration at 21i cm⁻¹ would lower the space group to Cm or C2, or further, depending on how its components are combined. From the electrons and the real vibrations alone, the static permittivity would be 8.73 in the plane of a and b and 9.43 along c, with a mean of 8.96.", "The lowest optical vibration's kinetic energy is 90% Ag and 10% S, and the highest one's 55% S and 44% Ti.", "By site, the lowest vibration's kinetic energy is 46% Ag1, 43% Ag2 and 10% S."]}, "run_times": {"this_property": ["r²SCAN DFPT Γ-point phonons, permittivity and Born charges with their ground state (9 atoms, 75 k-points, further k-points of its own for the field's response): 36 s on 16 vCPUs (Intel Xeon).", "r²SCAN DFPT Γ-point phonons with their ground state (9 atoms, 288 k-points): 70 s on 16 vCPUs (Intel Xeon).", "Together these used 28 vCPU-minutes."]}}